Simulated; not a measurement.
{"formula": "Sc6IrGe2", "space_group": "P-62m", "property": "optical response and colour of a metal", "method": {"name": "r²SCAN", "program": "dft", "known_error": "In our tests on 21 metals, its reflectance near 633 nm missed the measured one by 4 percentage points in the median, but by 19 to 28 in copper, TiN and AuAl₂, and in an earlier test by 38 in VN."}, "notes": ["The spectrum is that of independent particles, without local fields or spin–orbit coupling. The free electrons' damping isn't calculated, but taken as 0.1 eV. The transitions between bands are smeared by 0.1 eV, and their lifetimes, which would smooth peaks and dips, are left out.", "A reflectance is a flat surface's at normal incidence, and the colour is that of its mirror reflection in daylight. They and ε are means over polarisations. The film is free-standing and has that mean ε, and the sunlight is AM1.5G. The sphere is far smaller than the wavelength, and a value for a range is a mean over photon energy. The dip is the lowest clear local minimum from 390 to 750 nm, and its place is only rough.", "These are the figures of the magnetic order that is given, and can change much with that order. The plasma energy and colour can be far off if the moments are false.", "The lowest plasmon is taken as the first energy at which ε₁ rises through zero with an ε₂ under 2, or under 5 if that zero is sharp. The strongest peak of energy loss can lie far higher. Over 8 eV ε₁ often grazes zero, so the plasmon can be many eV wide, and another zero could have counted. Its energy hasn't been tested against measurement."], "caution": "The crystal's structure or ground state is in some doubt; see the notes after the results.", "values": {"unscreened_plasma_energy_of_free_electrons_eV": 1.87, "least_unscreened_plasma_energy_over_polarisations_eV": 1.45, "polarisation_of_plasmon_and_onset": "along c", "lowest_plasmon_eV": 8.52, "interband_onset_eV": null, "reflectance_percent": {"450 nm": 42, "550 nm": 42, "633 nm": 41, "650 nm": 42}, "permittivity_at_633_nm": {"ε1": 2.7, "ε2": 12}, "dip_in_reflectance": {"wavelength_nm": 400, "reflectance_percent": 39}, "interband_ε2": {"0.5 eV": 32, "0.75 eV": 35, "1 eV": 37, "1.25 eV": 32, "1.5 eV": 22, "2 eV": 12, "3 eV": 11, "5 eV": 8.3}, "colour_CIELAB": {"L*": 71, "a*": -1, "b*": 1, "C*": 2}, "sunlight_absorbed_by_an_opaque_piece_percent": 49, "daylight_through_a_10_nm_film_percent": 34, "width_of_hyperbolic_range_eV": 0.0, "absorption_of_a_small_sphere_in_water_um2_per_um3": {"400 to 700 nm": 16, "700 to 1350 nm": 6.4}, "mean_interband_ε2_from_800_to_2500_nm": 32}, "structure": {"cell": {"a": 7.301, "c": 4.003}, "sites": [["Sc", "3f", 0.4052, 0, 0], ["Sc", "3g", 0.749, 0, 0.5], ["Ir", "1a", 0, 0, 0], ["Ge", "2d", "1/3", "2/3", 0.5]], "relaxed_in": "r²SCAN", "starting_structure": "a calculated one from the Open Quantum Materials Database"}, "ground_state": {"method": "r²SCAN", "program": "dft", "energy_above_hull_meV_per_atom": 53, "magnetic_order": "ferromagnetic"}, "notes_on_the_results": {"notes": ["The free electrons' plasma energy is 1.87 eV (1.4 across c and 2.5 along c). The plasmon is given for light polarised along c, where the crystal conducts best. That polarisation's ε₁ first rises through zero at 0.62 eV, but with an ε₂ of 25 that is too damped to count as a plasmon. The lowest zero that is sharp, or has little loss, is the plasmon at 8.52 eV.", "Up to 8 eV, the mean ε₂ of the transitions between bands has a local peak of 38 at 0.9 eV. For light polarised along c, the ε₂ of the transitions between bands is already over 1 at 0.3 eV, the lowest energy that is looked at, so no onset is given. A clear window, in which it stays under 1 just above the plasmon, is looked for only where the plasmon lies under 5 eV.", "At 633 nm, by axis, ε is 0.89 + 13i across c and 6.4 + 8.1i along c. Depending on the polarisation, it reflects 46% across c and 32% along c, a contrast of 14 points.", "The absorption of a small sphere of it in water has no strong, clear peak between 0.5 and 5 eV, but rises to 57 μm² per μm³ by 5 eV. The sphere's plasmon needs ε₁ near −3.5 and a small ε₂.", "From 0.3 eV, the lowest energy that is looked at, to 0.62 eV, ε₁ is negative for one polarisation and positive for another, and that is the widest of several such stretches. But to count as hyperbolic it has to be larger in size than ε₂ in both, and no such range is 0.05 eV wide. Within that stretch it comes nearest at 0.49 eV, where ε is 20 + 36i across c and −21 + 37i along c.", "The remaining notes are on the crystal's structure and ground state.", "DFT often gives a metal weak moments that the real one lacks, so this one's may not be real."]}, "run_times": {"this_property": ["r²SCAN single point with independent-particle optics (9 atoms, 588 k-points, 147 bands, k·p interpolation between the k-points, spin-polarised): 4.0 min on 4 vCPUs (AMD EPYC)."]}}